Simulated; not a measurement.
{"formula": "LiTl3Th2Te6", "space_group": "C2/m", "property": "relaxed structure and formation energy", "method": {"name": "r²SCAN+rVV10", "program": "our DFT code"}, "notes": ["A learned potential took the relaxation's first steps, and DFT finished it. No distortion of lower symmetry was looked for, except any that an order of spins or orbitals brings, so the crystal may be unstable against one.", "The values with spin–orbit coupling rest on a further run, with no atom moved. All the others leave it out. In our tests on ThN and ThTe, the coupling raised the formation energy by 0.01 eV per atom in our DFT code, but by 0.06 and 0.03 in VASP.", "The hull is built from a list of measured and predicted phases of these elements, in the same method. Most of those were relaxed by a learned potential and then loosely by DFT, which in a few left the potential's cell as it was.", "In our tests the cohesive energies of Th to Cm missed by up to 1 eV per atom.", "Without spin–orbit coupling, which lowers free atoms of Tl, Pb, Bi and Po, the cohesive energy is too high.", "A label such as Tl1 counts that element's sites, in the structure's order.", "The formation energy is relative to bcc Li, hcp Tl, fcc Th and trigonal Te.", "Our list of phases has no other structure of this formula, so none was compared.", "Thorium has no stable isotope, so this crystal is radioactive.", "The gap in r²SCAN+rVV10 is typically 20 to 30% too narrow, by our tests.", "With spin–orbit coupling a gap in r²SCAN+rVV10 is usually too narrow, so it needn't be nearer the real one than the gap without."], "structure": {"cell": {"a": 7.767, "b": 13.463, "c": 8.492, "beta": 107.64}, "sites": [["Li", "2a", 0, 0, 0], ["Tl", "2d", 0, 0.5, 0.5], ["Tl", "4h", 0, 0.1666, 0.5], ["Th", "4g", 0, 0.3334, 0], ["Te", "4i", 0.263, 0, 0.7836], ["Te", "8j", 0.2418, 0.1686, 0.2204]], "relaxed_in": "r²SCAN+rVV10", "before_relaxation": {"source": "a calculated one from the Alexandria database", "space_group": "C2/m", "cell": {"a": 7.84, "b": 13.589, "c": 8.58, "beta": 107.61}, "sites": [["Li", "2a", 0, 0, 0], ["Tl", "2d", 0, 0.5, 0.5], ["Tl", "4h", 0, 0.1668, 0.5], ["Th", "4g", 0, 0.3334, 0], ["Te", "4i", 0.2657, 0, 0.7866], ["Te", "8j", 0.2414, 0.1693, 0.2172]]}}, "values": {"formation_energy_eV_per_atom": -1.01, "energy_above_hull_meV_per_atom": 11, "cohesive_energy_eV_per_atom": 4.04, "band_gap_eV": 1.31, "gap_is_direct": false, "least_direct_gap_eV": 1.58, "density_g_per_cm3": 7.26, "volume_Å3_per_atom": 35.26, "magnetic_order": "none", "formation_energy_with_spin_orbit_eV_per_atom": -0.974, "band_gap_with_spin_orbit_eV": 1.2, "least_direct_gap_with_spin_orbit_eV": 1.46, "dimensions_of_bonding": 3, "is_polar": false, "nearest_neighbours_Å": {"Th–Te": 3.12, "Li–Te": 3.13, "Tl–Te": 3.42}, "neighbours": {"Li": "6 Te (2 at 3.13 and 4 at 3.17 Å) [LiTe₆ octahedron]", "Tl1": "6 Te at 3.45 Å [TlTe₆ octahedron, angles 81 to 99°]", "Tl2": "6 Te (2 at 3.42, 2 at 3.44 and 2 at 3.47 Å) [TlTe₆ octahedron, angles 81 to 99°]", "Th": "6 Te (2 at 3.12 and 4 at 3.13 Å) [ThTe₆ octahedron]", "Te1": "2 Th at 3.12 Å, 1 Li at 3.13 Å and 3 Tl (1 at 3.45 and 2 at 3.47 Å)", "Te2": "2 Th at 3.13 Å, 1 Li at 3.17 Å and 3 Tl (1 at 3.42, 1 at 3.44 and 1 at 3.45 Å)"}, "lowest_mixture_of_other_formulas": [{"formula": "Tl2ThTe3", "space_group": "C2/m", "share_of_atoms": 0.75, "formation_energy_eV_per_atom": -0.927, "structure_is_from": "Alexandria"}, {"formula": "Li2Te", "space_group": "Fm-3m", "share_of_atoms": 0.125, "formation_energy_eV_per_atom": -1.178, "structure_is_from": "the Materials Project"}, {"formula": "ThTe2", "space_group": "Pnma", "share_of_atoms": 0.125, "formation_energy_eV_per_atom": -1.425, "structure_is_by_analogy": true}], "energy_above_that_mixture_meV_per_atom": 11}, "notes_on_the_results": {"notes": ["Through its 6 Te, Li shares edges with 6 Tl and 6 Th, and corners with 6 Tl. Through its 6 Te, each Tl shares edges with 2 Li, 6 Tl and 4 Th, and corners with 2 Li and 4 Th. Through its 6 Te, Th shares edges with 3 Li, 6 Tl and 3 Th, and corners with 6 Tl.", "No moments survive from a start with parallel spins.", "The band gap is indirect, from the zone-boundary point k = (0, 0, 0.5) to a point near k = (0.63, 0, −0.55). The least direct gap lies at the zone-boundary point k = (0, 0, 0.5). Here k is in the reciprocal axes of the conventional cell."], "on_the_method": {"known_error": "On compounds with a large volume per atom in our tests, it missed measured formation enthalpies by 0.06 eV per atom and volumes by 1.7% on average. Its competing phases and elements may have used any of our builds. Put on one zero, their energies agreed within 0.13 meV per atom in nine of ten, but about one magnetic run in fifty ended in another state."}}, "run_times": {"relaxation_and_ground_state": ["The learned potential PET-MAD, first guess at the structure, which DFT may not use (12 atoms): 9 s on 4 vCPUs (AMD EPYC).", "Our DFT code, r²SCAN+rVV10 single point, 2 runs (12 atoms): 16 s (18 k-points) and 33 s (3×3×3 k-mesh, spin-polarised) on 4 vCPUs (Intel Xeon).", "Our DFT code, r²SCAN+rVV10 relaxation, 2 runs (12 atoms): 17 s (100 k-points, 2 steps) and 22 s (3×3×3 k-mesh, 6 steps) on 16 vCPUs (Intel Xeon).", "Our DFT code, r²SCAN+rVV10 single point with band energies, 2 runs (12 atoms, 3×3×3 k-mesh): 14 s (bands at 81 k-points) and 14 s (bands at 28 k-points) on 16 vCPUs (Intel Xeon).", "Our DFT code, r²SCAN+rVV10+SOC single point with band energies, 2 runs (12 atoms, 18 k-points): 26 s (with a search for the band edges over many further k-points) and 28 s (bands at 12 k-points) on 16 vCPUs (Intel Xeon).", "Together these used 36 vCPU-minutes."]}}